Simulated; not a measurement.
{"conductor": "Ir (fcc)", "boundary": "Σ3 (112)[1-10] symmetric tilt boundary", "disorientation_deg": 60.0, "guest": "Ti", "series": ["The resistance that guests add to the Σ3 (112)[1-10] symmetric tilt boundary of Ir (fcc)", "The resistance that Ti adds to conductors' grain boundaries"], "method": "Landauer transmission at zero bias between two semi-infinite perfect crystals, from plane-wave PAW DFT in our DFT code, in r²SCAN, PBEsol, LAK (the meta-GGA of Lebeda, Aschebrock and Kümmel) and PBEsol+SOC (with spin–orbit coupling), all on one structure. The junction's potential comes from a slab of 62 atoms, with about 15 Å or more of each crystal, k-points that span 38 Å or more, a Gaussian smearing of 0.1 eV and no search for lower electronic states. Each crystal's potential comes from a bulk run of its own. The plane waves fade out smoothly around 570 eV in r²SCAN, 330 eV in PBEsol, 570 eV in LAK and 330 eV in PBEsol+SOC. The conductance per area, G, is averaged over the electrons' energies at 300 K, with the atoms at rest, and is summed over 1,076 inequivalent k-points in r²SCAN, which the program refined. With G₁ and G₂ the perfect crystals' ballistic conductances, the specific resistance is 1/G − (1/G₁ + 1/G₂)/2, a formula that takes the arriving electrons' directions to be randomised. 1 fΩ m² is 10⁻¹⁵ Ω m². Those sizes and methods are of the cell with 5.52 guests per nm². The clean boundary has the same cutoffs, in its own repeat.", "structure_found_by": "The clean boundary is flat, ordered and at 0 K. 2,336 trials on interatomic potentials, ranked by the learned potential PET-MAD, proposed its forms. r²SCAN relaxed the best in a periodic bicrystal, whose boundaries are about 13 Å apart, and this is the lowest that ended soundly, or the simplest that ties with it. It was then set between two perfect crystals at r²SCAN's lattice, which were held at the offset of that bicrystal's grains, and r²SCAN relaxed the 19 Å between them again, in a slab with about 7 Å or more of each. At 1.38 guests per nm², a learned potential proposed the guest's sites, r²SCAN relaxed 6 of them, and the lowest sound one was taken. Each denser cell starts from that site in a smaller repeat, with no new search, so it needn't be the lowest form at its coverage, and whether it would form wasn't calculated. Every cell was relaxed as a bicrystal with guests at one of its two boundaries, whose grains could part and slide, and then between perfect crystals as the clean one was. The guests are an ordered array, and not a random one. The dilute guest had no moment over 0.1 μB, so no cell has spin.", "tests": "On 15 ordered grain boundaries in 11 conductors, 25 Å of each crystal in the slab changed the resistance by at most 0.5%. Relaxing a region about 10 Å thicker around each of those boundaries changed its resistance by at most 2%. As a second code, SIESTA with TBtrans repeated 200 of our smaller ordered boundaries in PBEsol, on the same structures and by the same formula. Of those, 95 had a guest, and 183 were drawn at random. It gave no result on 2 more. Our DFT code's whole resistance differed from SIESTA's by a median 1.3%, and by at most 20%. In seven null tests, in which the guest was the host's own atom in a shaken supercell, the resistance came within 1.5% of the clean boundary's, and our margin for a real change is twice that. Without the refined run, what the guests add in the main method moved by a median 0.2% of the clean boundary's resistance, and by at most 3%, in 51 cells of 19 cases. A null test at copper's coherent twin was then 3.6% off, so without that run the margin is 7% at a boundary that reflects under a tenth.", "lab_check": "We found no usable measurement of what a known amount of an impurity adds to a boundary's resistance. On elemental metals' clean boundaries this method missed its lab check, as in earlier studies, since real polycrystals resisted up to several times as much.", "the_dilute_site": {"about": "In r²SCAN, PBEsol and RPBE, on r²SCAN's structures, scaled to each method's lattice, at a fixed length and at 0 K. A negative energy favours the boundary over the guest's lowest site in the bulk. In 20 tests, twice the area moved such an energy by about 0.04 eV on average (3 to 6% of the mean size), and by 0.2 eV at most. The lab check above isn't of these energies.", "sort": "in place of Ir", "distance_from_the_boundary's_plane_A": 4.34, "segregation_energy_eV": {"r²SCAN": -0.08, "PBEsol": -0.07, "RPBE": -0.08}}, "by_coverage": [{"guests_per_nm2": 1.38, "guests'_spacing_along_their_rows_and_between_those_A": [8.6, 8.4], "doubts": ["Some of these results are doubtful; see the notes after them."], "results": {"r²SCAN": {"specific_resistance_fOhm_m2": 0.625, "conductance_per_fOhm_m2": 0.8876, "perfect_crystal's_ballistic_conductance_per_fOhm_m2": 2.0, "percent_of_channels_reflected": 55.5, "program's_estimate_of_the_k_sum's_error_in_the_conductance_percent": 0.8}, "PBEsol": {"specific_resistance_fOhm_m2": 0.613, "conductance_per_fOhm_m2": 0.9009, "perfect_crystal's_ballistic_conductance_per_fOhm_m2": 2.01, "percent_of_channels_reflected": 55.2, "program's_estimate_of_the_k_sum's_error_in_the_conductance_percent": 0.9}, "LAK": {"specific_resistance_fOhm_m2": 0.654, "conductance_per_fOhm_m2": 0.8595, "perfect_crystal's_ballistic_conductance_per_fOhm_m2": 1.96, "percent_of_channels_reflected": 56.2, "program's_estimate_of_the_k_sum's_error_in_the_conductance_percent": 0.9}, "PBEsol+SOC": {"specific_resistance_fOhm_m2": 0.668, "conductance_per_fOhm_m2": 0.8371, "perfect_crystal's_ballistic_conductance_per_fOhm_m2": 1.9, "percent_of_channels_reflected": 56.0, "program's_estimate_of_the_k_sum's_error_in_the_conductance_percent": 0.9}}, "clean_boundary's_specific_resistance_fOhm_m2": {"r²SCAN": 0.575, "PBEsol": 0.563, "LAK": 0.603, "PBEsol+SOC": 0.602}, "added_resistance_fOhm_m2": {"r²SCAN": 0.051, "PBEsol": 0.051, "LAK": 0.05, "PBEsol+SOC": 0.067}, "added_as_percent_of_the_clean": {"r²SCAN": 9, "PBEsol": 9, "LAK": 8, "PBEsol+SOC": 11}, "agreement": "All 4 methods with a value have it raise the resistance, by 8% to 11%.", "in_r²SCAN": {"guest's_neighbours_within_1.25_times_its_shortest_bonds_A": {"Ir": [2.67, 2.67, 2.68, 2.7, 2.7, 2.71, 2.71, 2.73, 2.73, 2.75, 2.75, 2.76]}, "widening_over_the_clean_boundary_A": 0.0, "grains'_slide_from_the_start_A": 0.01, "largest_change_in_a_distance_under_3.5_A_from_the_start_A": 0.01, "guest's_Bader_charge_e": 1.62}, "notes_on_the_results": {"doubts": ["In r²SCAN and PBEsol and LAK and PBEsol+SOC this cell or the clean one lacks the second, refined self-consistent run, so their difference is less sure."]}}, {"guests_per_nm2": 2.76, "guests'_spacing_along_their_rows_and_between_those_A": [5.4, 6.7], "doubts": ["Some of these results are doubtful; see the notes after them."], "results": {"r²SCAN": {"specific_resistance_fOhm_m2": 0.684, "conductance_per_fOhm_m2": 0.8451, "perfect_crystal's_ballistic_conductance_per_fOhm_m2": 2.0, "percent_of_channels_reflected": 57.8, "program's_estimate_of_the_k_sum's_error_in_the_conductance_percent": 0.8}, "PBEsol": {"specific_resistance_fOhm_m2": 0.673, "conductance_per_fOhm_m2": 0.8546, "perfect_crystal's_ballistic_conductance_per_fOhm_m2": 2.01, "percent_of_channels_reflected": 57.5, "program's_estimate_of_the_k_sum's_error_in_the_conductance_percent": 0.8}, "LAK": {"specific_resistance_fOhm_m2": 0.714, "conductance_per_fOhm_m2": 0.8184, "perfect_crystal's_ballistic_conductance_per_fOhm_m2": 1.97, "percent_of_channels_reflected": 58.4, "program's_estimate_of_the_k_sum's_error_in_the_conductance_percent": 0.8}, "PBEsol+SOC": {"specific_resistance_fOhm_m2": 0.743, "conductance_per_fOhm_m2": 0.7879, "perfect_crystal's_ballistic_conductance_per_fOhm_m2": 1.9, "percent_of_channels_reflected": 58.5, "program's_estimate_of_the_k_sum's_error_in_the_conductance_percent": 0.8}}, "clean_boundary's_specific_resistance_fOhm_m2": {"r²SCAN": 0.575, "PBEsol": 0.563, "LAK": 0.603, "PBEsol+SOC": 0.602}, "added_resistance_fOhm_m2": {"r²SCAN": 0.109, "PBEsol": 0.11, "LAK": 0.111, "PBEsol+SOC": 0.141}, "added_as_percent_of_the_clean": {"r²SCAN": 19, "PBEsol": 20, "LAK": 18, "PBEsol+SOC": 23}, "agreement": "All 4 methods with a value have it raise the resistance, by 18% to 23%.", "in_r²SCAN": {"guest's_neighbours_within_1.25_times_its_shortest_bonds_A": {"Ir": [2.65, 2.67, 2.67, 2.71, 2.71, 2.72, 2.72, 2.72, 2.74, 2.74, 2.75, 2.75]}, "widening_over_the_clean_boundary_A": 0.01, "grains'_slide_from_the_start_A": 0.03, "largest_change_in_a_distance_under_3.5_A_from_the_start_A": 0.05, "guest's_Bader_charge_e": 1.63}, "notes_on_the_results": {"doubts": ["In r²SCAN and PBEsol and LAK and PBEsol+SOC this cell or the clean one lacks the second, refined self-consistent run, so their difference is less sure.", "In the transmission's longer slab r²SCAN leaves a force of 0.12 eV/Å on a relaxed atom."]}}, {"guests_per_nm2": 5.52, "guests'_spacing_along_their_rows_and_between_those_A": [2.7, 6.7], "doubts": ["Some of these results are doubtful; see the notes after them."], "results": {"r²SCAN": {"specific_resistance_fOhm_m2": 0.767, "conductance_per_fOhm_m2": 0.7887, "perfect_crystal's_ballistic_conductance_per_fOhm_m2": 2.0, "percent_of_channels_reflected": 60.5, "program's_estimate_of_the_k_sum's_error_in_the_conductance_percent": 0.7}, "PBEsol": {"specific_resistance_fOhm_m2": 0.757, "conductance_per_fOhm_m2": 0.7974, "perfect_crystal's_ballistic_conductance_per_fOhm_m2": 2.01, "percent_of_channels_reflected": 60.4, "program's_estimate_of_the_k_sum's_error_in_the_conductance_percent": 0.7}, "LAK": {"specific_resistance_fOhm_m2": 0.799, "conductance_per_fOhm_m2": 0.7651, "perfect_crystal's_ballistic_conductance_per_fOhm_m2": 1.97, "percent_of_channels_reflected": 61.1, "program's_estimate_of_the_k_sum's_error_in_the_conductance_percent": 0.7}, "PBEsol+SOC": {"specific_resistance_fOhm_m2": 0.852, "conductance_per_fOhm_m2": 0.726, "perfect_crystal's_ballistic_conductance_per_fOhm_m2": 1.9, "percent_of_channels_reflected": 61.8, "program's_estimate_of_the_k_sum's_error_in_the_conductance_percent": 0.8}}, "clean_boundary's_specific_resistance_fOhm_m2": {"r²SCAN": 0.575, "PBEsol": 0.563, "LAK": 0.603, "PBEsol+SOC": 0.602}, "added_resistance_fOhm_m2": {"r²SCAN": 0.193, "PBEsol": 0.195, "LAK": 0.196, "PBEsol+SOC": 0.25}, "added_as_percent_of_the_clean": {"r²SCAN": 34, "PBEsol": 35, "LAK": 32, "PBEsol+SOC": 42}, "agreement": "All 4 methods with a value have it raise the resistance, by 32% to 42%.", "in_r²SCAN": {"guest's_neighbours_within_1.25_times_its_shortest_bonds_A": {"Ir": [2.65, 2.65, 2.66, 2.7, 2.7, 2.72, 2.72, 2.72, 2.73, 2.73], "Ti": [2.72, 2.72]}, "widening_over_the_clean_boundary_A": 0.01, "grains'_slide_from_the_start_A": 0.03, "largest_change_in_a_distance_under_3.5_A_from_the_start_A": 0.06, "guest's_Bader_charge_e": 1.52}, "notes_on_the_results": {"doubts": ["In r²SCAN and PBEsol and LAK and PBEsol+SOC this cell or the clean one lacks the second, refined self-consistent run, so their difference is less sure.", "In the transmission's longer slab r²SCAN leaves a force of 0.13 eV/Å on a relaxed atom."]}}], "the_boundary": {"about": "In r²SCAN, for the clean boundary in the periodic bicrystal. A bond joins atoms within 3.28 Å. An atom is disturbed if its neighbours lie, as a root mean square, over a tenth of the shortest bond from their places in either grain.", "lattice_constants_A": [3.845, 3.845, 3.845], "energy_J_m2": 0.97, "excess_volume_A3_per_A2": 0.23, "repeat's_area_A2": 18.1, "the_boundary's_plane_is": "a glide plane", "disturbed_atoms_per_nm2": 33.1, "net_bonds_missing_per_nm2": 22.1, "shortest_distances_A": {"bicrystal": {"Ir–Ir": 2.62}, "bulk": {"Ir–Ir": 2.72}}}, "structure_at_5.52_guests_per_nm2": {"guest's_place_among_the_atoms_between_counted_from_0": 6, "repeat_in_the_plane_A": [[2.7188, 0.0, 0.0], [0.0, 6.6597, 0.0]], "lower_crystal": {"fills_the_heights_below_A": 3.269, "vectors_A": [[-2.7188, 0.0, 0.0], [0.0, -6.6597, 0.0], [1.3594, -2.2199, 0.7849]], "atoms_A": [["Ir", 0.678, 6.119, 6.016]]}, "atoms_between_A": [["Ir", 2.037, 6.119, 3.642], ["Ir", 0.678, 3.899, 4.441], ["Ir", 2.037, 1.647, 5.242], ["Ir", 0.678, 6.117, 6.059], ["Ir", 2.037, 3.939, 6.793], ["Ir", 0.678, 1.661, 7.589], ["Ti", 2.037, 6.115, 8.432], ["Ir", 0.678, 3.935, 9.093], ["Ir", 2.037, 1.645, 9.947], ["Ir", 0.678, 6.173, 10.761], ["Ir", 2.037, 3.924, 11.421], ["Ir", 0.678, 1.757, 12.257], ["Ir", 0.678, 5.012, 13.358], ["Ir", 2.037, 0.532, 14.145], ["Ir", 0.678, 2.763, 14.835], ["Ir", 2.037, 4.975, 15.648], ["Ir", 0.678, 0.544, 16.477], ["Ir", 2.037, 2.76, 17.209], ["Ir", 0.678, 4.97, 18.019], ["Ir", 2.037, 0.524, 18.805], ["Ir", 0.678, 2.751, 19.561], ["Ir", 2.037, 4.969, 20.372], ["Ir", 0.678, 0.531, 21.157], ["Ir", 2.037, 2.749, 21.923]], "upper_crystal": {"fills_the_heights_above_A": 22.328, "vectors_A": [[2.7188, 0.0, 0.0], [0.0, 6.6597, 0.0], [-1.3594, 2.2199, 0.7849]], "atoms_A": [["Ir", 2.037, 0.531, 18.796]]}}, "run_times": ["r²SCAN relaxation between two leads, in our DFT code, 2 runs (42 atoms): 56 to 191 s each on 16 vCPUs (AMD EPYC, Intel Xeon).", "r²SCAN relaxation of a bicrystal and its third vector, in our DFT code, 2 runs (128 atoms): 101 to 294 s each on 32 vCPUs (AMD EPYC 9755, Intel Xeon).", "r²SCAN relaxation between two leads, in our DFT code, 2 runs (84 to 168 atoms): 278 to 1,186 s each on 32 vCPUs (Intel Xeon).", "r²SCAN transmission in our DFT code, 2 runs (124 to 248 atoms): 128 to 372 s each on one H100.", "PBEsol transmission in our DFT code, 2 runs (124 to 248 atoms): 116 to 264 s each on one H100.", "LAK transmission in our DFT code, 2 runs (124 to 248 atoms): 124 to 417 s each on one H100.", "PBEsol+SOC transmission in our DFT code, 3 runs (62 to 248 atoms): 176 to 1,499 s each on one H100.", "r²SCAN transmission in our DFT code, 2 runs (62 atoms): 892 to 2,391 s each on 16 vCPUs (Intel Xeon, Intel Xeon Platinum 8488C).", "PBEsol transmission in our DFT code, 2 runs (62 atoms): 503 to 1,171 s each on 16 vCPUs (AMD EPYC, Intel Xeon).", "LAK transmission in our DFT code, 2 runs (62 atoms): 877 to 1,970 s each on 16 vCPUs (AMD EPYC, Intel Xeon Platinum 8488C).", "PBEsol+SOC transmission in our DFT code (62 atoms): 1,005 s on 32 vCPUs (AMD EPYC).", "r²SCAN relaxation of a bicrystal and its third vector, in our DFT code, 4 runs (32 to 64 atoms): 42 to 239 s each on 16 vCPUs (Intel Xeon, Intel Xeon 6975P-C)."]}